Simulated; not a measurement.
{"series": "Capture at the levels of Ca_Hf–Cu_i in monoclinic HfO₂", "what_changes": "the charge", "about": "These values are gathered from the members' own records, and the series may have further members that aren't given here. A pair of members is compared in the methods that have both. The methods disagree on it if two put it in opposite orders, each by more than any stated margin, and it's otherwise too close to tell if one is within that margin. Signs are counted likewise. A percentage is null where the mean size is within the margin. Agreement between methods doesn't show that they're right.", "quantities": [{"quantity": "the level above the valence band, in eV", "methods_and_checks": ["DFT, in supercells of 120 to 224 sites, with the screened hybrid HSE06, r²SCAN with 1/ε∞ of exact exchange (DD-r²SCAN), the middle-range hybrid HISS and plain r²SCAN. Each has its own band edges and its own curves, along the line between the two charges' minima. A small v is a vacancy. HSE06's levels passed their lab check, missing 55 measured ones, mostly in Si, Ge and GaN, by 0.13 eV on average (10% of the gap), while HISS's and r²SCAN's failed it. HSE06's differences within a host missed by 0.14 eV, nearly their own mean size, its only three in oxides were about 0.4 eV too shallow, and no gate oxide or silicon nitride was checked."], "members": [{"member": "(+2/+1)", "note": "Its own record has further notes.", "HSE06": 0.33, "DD-r²SCAN": 0.75, "HISS": 0.77}, {"member": "(+1/0)", "HSE06": 1.09, "DD-r²SCAN": 1.39, "HISS": 1.38, "r²SCAN": 0.78}, {"member": "(0/-1)", "note": "Its own record has further notes.", "HSE06": 3.07, "DD-r²SCAN": 3.69, "HISS": 3.66, "r²SCAN": 2.3}, {"member": "(-1/-2)", "note": "-2 is never the stable charge.", "HSE06": 5.33, "DD-r²SCAN": 5.83, "HISS": 6.08, "r²SCAN": 4.47}, {"member": "(-2/-3)", "note": "-2 is never the stable charge.", "HSE06": 5.08, "DD-r²SCAN": 5.61, "HISS": 5.84, "r²SCAN": 4.24}], "agreement": {"margin": 0.03, "all methods": {"on_each_member's_sign": {"agree": 5, "disagree": 0}, "on_each_pair's_order": {"agree": 10, "disagree": 0}}, "DD-r²SCAN against HSE06": {"on_each_member's_sign": {"agree": 5, "disagree": 0}, "on_each_pair's_order": {"agree": 10, "disagree": 0}, "mean_difference": 0.474, "mean_absolute_difference_as_percent_of_the_mean_size": 15.9, "mean_absolute_difference_in_changes_between_members_as_percent_of_their_mean_size": 5.4}, "HISS against HSE06": {"on_each_member's_sign": {"agree": 5, "disagree": 0}, "on_each_pair's_order": {"agree": 10, "disagree": 0}, "mean_difference": 0.566, "mean_absolute_difference_as_percent_of_the_mean_size": 19.0, "mean_absolute_difference_in_changes_between_members_as_percent_of_their_mean_size": 8.9}, "r²SCAN against HSE06": {"on_each_member's_sign": {"agree": 4, "disagree": 0}, "on_each_pair's_order": {"agree": 6, "disagree": 0}, "mean_difference": -0.695, "mean_absolute_difference_as_percent_of_the_mean_size": 19.1, "mean_absolute_difference_in_changes_between_members_as_percent_of_their_mean_size": 11.7}}}, {"quantity": "the mean of the two charges' relaxation energies, in eV", "methods_and_checks": ["DFT, in supercells of 120 to 224 sites, with the screened hybrid HSE06, r²SCAN with 1/ε∞ of exact exchange (DD-r²SCAN), the middle-range hybrid HISS and plain r²SCAN. Each has its own band edges and its own curves, along the line between the two charges' minima. A small v is a vacancy. These missed their lab check: 20 in HSE06, mostly in GaN, were too large by 0.17 eV on average (53% of their mean), as an offset and not a factor, though changes within a host were good to 28%."], "members": [{"member": "(+2/+1)", "note": "Its own record has further notes. HSE06's, DD-r²SCAN's and HISS's rest on an extended curve.", "HSE06": 1.36, "DD-r²SCAN": 1.41, "HISS": 1.45}, {"member": "(+1/0)", "HSE06": 1.08, "DD-r²SCAN": 1.12, "r²SCAN": 0.9}, {"member": "(0/-1)", "note": "Its own record has further notes.", "HSE06": 1.75, "DD-r²SCAN": 1.8, "r²SCAN": 1.58}, {"member": "(-1/-2)", "note": "-2 is never the stable charge. HSE06's, DD-r²SCAN's, HISS's and r²SCAN's rest on an extended curve.", "HSE06": 1.16, "DD-r²SCAN": 1.25, "HISS": 1.29, "r²SCAN": 1.11}, {"member": "(-2/-3)", "note": "-2 is never the stable charge.", "HSE06": 0.98, "DD-r²SCAN": 1.02, "HISS": 1.05, "r²SCAN": 0.9}]}, {"quantity": "the classical barrier to capturing an electron, in eV, where the level is in the gap and the curves give one under 2.5", "methods_and_checks": ["DFT, in supercells of 120 to 224 sites, with the screened hybrid HSE06, r²SCAN with 1/ε∞ of exact exchange (DD-r²SCAN), the middle-range hybrid HISS and plain r²SCAN. Each has its own band edges and its own curves, along the line between the two charges' minima. A small v is a vacancy. These missed their lab check: half of 16 in HSE06 were 0.12 to 2.3 eV where the measured activation energy is under 0.09, so a high one doesn't show that the real capture is slow."], "members": [{"member": "(+2/+1)", "note": "Its own record has further notes. HSE06's is over 1.4."}, {"member": "(+1/0)", "note": "HSE06's is over 2.5."}, {"member": "(0/-1)", "note": "Its own record has further notes."}, {"member": "(-1/-2)", "note": "-2 is never the stable charge. DD-r²SCAN's and r²SCAN's rest on an extended curve.", "DD-r²SCAN": 0.04}, {"member": "(-2/-3)", "note": "-2 is never the stable charge.", "HSE06": 0.03, "DD-r²SCAN": 0.0, "HISS": 0.02, "r²SCAN": 0.09}]}, {"quantity": "the classical barrier to capturing a hole, in eV, where the level is in the gap and the curves give one under 2.5", "methods_and_checks": ["DFT, in supercells of 120 to 224 sites, with the screened hybrid HSE06, r²SCAN with 1/ε∞ of exact exchange (DD-r²SCAN), the middle-range hybrid HISS and plain r²SCAN. Each has its own band edges and its own curves, along the line between the two charges' minima. A small v is a vacancy. These missed their lab check: half of 16 in HSE06 were 0.12 to 2.3 eV where the measured activation energy is under 0.09, so a high one doesn't show that the real capture is slow."], "members": [{"member": "(+2/+1)", "note": "Its own record has further notes. HSE06's, DD-r²SCAN's and HISS's rest on an extended curve.", "DD-r²SCAN": 0.06, "HISS": 0.08}, {"member": "(+1/0)", "HSE06": 0.0, "DD-r²SCAN": 0.03, "HISS": 0.01, "r²SCAN": 0.0}, {"member": "(0/-1)", "note": "Its own record has further notes. r²SCAN's rests on an extended curve."}, {"member": "(-1/-2)", "note": "-2 is never the stable charge. HSE06's is over 2.5."}, {"member": "(-2/-3)", "note": "-2 is never the stable charge. HSE06's is over 2.5."}]}]}